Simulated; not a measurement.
{"material": "Au₃In with Ni on 5 of 18 Au sites", "family": "alloyed compounds of solder joints and wire bonds", "design": {"compound": "Au3In", "pad_additive": "Ni", "pad_percent": 30, "solder_additive": "none", "solder_percent": 10}, "formula": "Au13Ni5In6", "started_from": "a measured structure of the plain compound (Zeitschrift für Metallkunde 50, 442, 1959; Crystallography Open Database 1510500)", "space_group_of_that_start": "Pmmn", "method": "r²SCAN, at 0 K, with the cell and atoms relaxed and without spin–orbit coupling", "check_against_measurements": {"summary": "For plain compounds the change of volume passed its check against diffraction, where differences between two missed by 1.6 percentage points (root mean square, 106 crystals), or 2.1 for those of Fe and Co (19). So did an additive's effect on it in alloys without Fe or Co, missing by 0.8 in 10 series. The heat was compared with calorimetry on 52 crystals, and on 11 additions, whose effects it missed by 3.7 kJ for each mole of atoms, against a bar of 2.5, and the energy above rivals is unchecked.", "properties": {"change of volume": {"bar": "missed, with an error in an additive's effect of 1.01 percentage points in alloys with Fe or Co, the only ones that missed, against a bar of 1 and 1.7 for predicting no change", "least_change_taken_as_resolved": "2.2 percentage points"}, "heat of reaction": {"bar": "missed, with an error in a change of 11 kJ for each mole of atoms, against a bar of 8 and 27 for predicting no change", "least_change_taken_as_resolved": "11.1 kJ/mol of atoms"}}}, "warnings": "The compound is in the lowest of the ordered structures that were tried, which isn't always the one that is known, and it may form only when hot or under pressure. Most measured compounds of Cu, Ni, Fe and Co give out more heat than is calculated, so a positive heat needn't mean that one doesn't form. The rivals are the elements and a list of binary compounds, calculated in the same way, with no solid solutions or ternary compounds. Phonons aren't tested.", "volume_change_on_forming_from_the_solid_elements_percent": -7.87, "heat_of_formation_kJ_per_mole_of_atoms": -8.98, "energy_above_its_rivals_kJ_per_mole_of_atoms": 4.54, "rivals_lowest_mixture_by_shares_of_the_atoms": {"Ni": 0.208, "Au3In2": 0.125, "Au7In3": 0.667}, "largest_move_of_an_atom_on_relaxing_angstrom": 0.5, "largest_strain_of_the_cells_shape_percent": 3.0, "passes_the_test_of_stability": true, "test_of_stability": "On relaxing, no atom moves by over 0.6 Å and the cell's shape strains by at most 12%. The crystal also lies at most 5 kJ for each mole of atoms above its rivals, or, if the compound without additives already lies above its own rivals, at most 5 kJ more than that.", "volume_cubic_angstrom_per_atom": 16.821, "density_g_per_cm3": 14.573, "structure_before_relaxing": {"cell_angstrom": [[6.8782, 0.0, 0.0], [3.1469, 6.6922, 0.0], [0.5845, 1.4284, 8.8301]], "symbols": ["Au", "Au", "Au", "Au", "Au", "Au", "In", "In", "Au", "Au", "Ni", "Ni", "Au", "Ni", "In", "In", "Au", "Au", "Au", "Au", "Ni", "Ni", "In", "In"], "fractional_positions": [[0.88667, 0.05667, 0.94333], [0.11333, 0.44333, 0.05667], [0.30533, 0.72233, 0.02767], [0.36133, 0.44433, 0.30567], [0.472, 0.389, 0.861], [0.528, 0.111, 0.139], [0.72, 0.39, 0.11], [0.28, 0.11, 0.89], [0.55333, 0.72333, 0.27667], [0.78, 0.11, 0.39], [0.972, 0.389, 0.361], [0.028, 0.111, 0.639], [0.13867, 0.05567, 0.19433], [0.19467, 0.77767, 0.47233], [0.38667, 0.05667, 0.44333], [0.94667, 0.77667, 0.22333], [0.22, 0.39, 0.61], [0.44667, 0.77667, 0.72333], [0.63867, 0.05567, 0.69433], [0.69467, 0.77767, 0.97233], [0.80533, 0.72233, 0.52767], [0.86133, 0.44433, 0.80567], [0.05333, 0.72333, 0.77667], [0.61333, 0.44333, 0.55667]]}, "structure_after_relaxing": {"cell_angstrom": [[6.7485, 0.0783, -0.1314], [3.1633, 6.7623, -0.0489], [0.4191, 1.4569, 8.8893]], "symbols": ["Au", "Au", "Au", "Au", "Au", "Au", "In", "In", "Au", "Au", "Ni", "Ni", "Au", "Ni", "In", "In", "Au", "Au", "Au", "Au", "Ni", "Ni", "In", "In"], "fractional_positions": [[0.88647, 0.07312, 0.92486], [0.11356, 0.44011, 0.05841], [0.29719, 0.72467, 0.02567], [0.37354, 0.42662, 0.32829], [0.4682, 0.40076, 0.8519], [0.54695, 0.10105, 0.14559], [0.72303, 0.39182, 0.11119], [0.26426, 0.12873, 0.87253], [0.56355, 0.70683, 0.29712], [0.82195, 0.09367, 0.40523], [0.97428, 0.37758, 0.34267], [0.04176, 0.08979, 0.64424], [0.14653, 0.04071, 0.1927], [0.20363, 0.75729, 0.48237], [0.35605, 0.05524, 0.4478], [0.95823, 0.75139, 0.2533], [0.14081, 0.41372, 0.59356], [0.45054, 0.77418, 0.71188], [0.62044, 0.08136, 0.67884], [0.69521, 0.78434, 0.96776], [0.78023, 0.75819, 0.52554], [0.85639, 0.46047, 0.81771], [0.03801, 0.7315, 0.75575], [0.67918, 0.43686, 0.56509]]}, "additives_sites": "One ordered arrangement, the lowest that the learned potential PET-MAD found on relaxing candidates. It also gave the starting volume.", "unused_percentage": "Where the design's additive is \"none\", nothing is added, and the percentage beside it has no effect.", "run_times": ["search of arrangements with the learned potential PET-MAD (24 atoms): 125 s on 16 vCPUs (AMD EPYC).", "r²SCAN relaxation of the cell (24 atoms): 4,826 s on 16 vCPUs (AMD EPYC).", "r²SCAN relaxation of the cell (24 atoms): 1,711 s on 60 vCPUs (AMD EPYC).", "r²SCAN bands in the DFT code (24 atoms): 145 s on 60 vCPUs (AMD EPYC)."]}